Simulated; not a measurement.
{"formula": "FeMo2S4", "space_group": "C2/c", "property": "electronic permittivity and Born charges", "method": {"name": "HSE06 perturbation theory, with the ions held, on the structure from r²SCAN, in its magnetic order and averaged over that order's domains", "program": "dft", "known_error": "In our tests of HSE06 on 15 magnetic insulators, beside four in which it gave no value or didn't finish, the electronic permittivity was typically 6% from the measured one, and no crystal's mean error was much over 10%, except in two compounds of Eu, whose values were 20 and 51% too high."}, "notes": ["The indices and the reflectance, at normal incidence, hold well below the gap and above the vibrations, and the polarisability is by Clausius and Mossotti's relation. A single permittivity is a mean over directions, and the single index and the reflectance follow from the mean electronic permittivity. The principal indices are listed lowest first, and the birefringence is their spread.", "Tensors have x along a and y in the plane of a and b, and a Born tensor is that of the atom at its site's listed position, with a row for each direction of the field. An element's sites are numbered in the structure's order.", "The structure's stability wasn't tested in HSE06.", "The remaining notes are on the crystal's structure and ground state.", "r²SCAN's large moments can open a gap in a chalcogenide or pnictide of Fe, Co or Ni that is really a metal, as FeSe is, though a real gap may also be over twice as wide.", "r²SCAN can choose the wrong magnetic order, or give one to a crystal that really has none.", "r²SCAN puts the magnetic metals Cr, Fe and Co too low in energy beside many of their compounds, so this crystal's energy above the hull may be too high."], "caution": "Some of these results are doubtful; see the notes after them.", "structure": {"cell": {"a": 11.9, "b": 6.557, "c": 13.024, "beta": 114.92}, "sites": [["Fe", "8f", 0.241, 0.1232, 0.2496], ["Mo", "8f", 0.0897, 0.1512, 0.9923], ["Mo", "8f", 0.0985, 0.4009, 0.4939], ["S", "8f", 0.0177, 0.1283, 0.1344], ["S", "8f", 0.0387, 0.3807, 0.6466], ["S", "8f", 0.2348, 0.133, 0.8872], ["S", "8f", 0.2471, 0.3797, 0.3948]], "relaxed_in": "r²SCAN", "starting_structure": "a measured one from the Crystallography Open Database"}, "values": {"electronic_permittivity": 14.0, "refractive_index": 3.74, "principal_refractive_indices": [3.171, 3.686, 4.291], "birefringence": 1.12, "reflectance_below_the_gap": 0.335, "electronic_polarisability_Å3_per_formula_unit": 22.4, "electronic_permittivity_tensor": [[12.9, 0, 1.4], [0, 18.4, 0], [1.4, 0, 10.7]], "born_charges_e": [{"site": "Fe", "mean": 2.48, "tensor": [[1.28, -0.16, 0.6], [0, 2.18, -0.17], [0.26, -0.15, 3.99]]}, {"site": "Mo1", "mean": -0.3, "tensor": [[0.06, -0.09, -0.24], [-0.45, -0.95, 0.13], [-0.23, -0.04, -0.01]]}, {"site": "Mo2", "mean": 0.5, "tensor": [[0.92, 0.16, 0.06], [-0.1, 0.43, 0], [0.26, 0.15, 0.13]]}, {"site": "S1", "mean": 0.05, "tensor": [[0.08, 0.13, -0.16], [0.09, 0.52, 0.02], [-0.2, 0.15, -0.46]]}, {"site": "S2", "mean": -0.05, "tensor": [[0.1, -0.04, -0.16], [0.03, 0.51, 0.09], [-0.35, 0.1, -0.77]]}, {"site": "S3", "mean": -1.13, "tensor": [[-1.08, 0.09, 0.04], [0.48, -1.06, -0.25], [0.22, 0.1, -1.25]]}, {"site": "S4", "mean": -1.54, "tensor": [[-1.37, 0.03, -0.13], [0.2, -1.62, -0.16], [0.04, 0, -1.64]]}]}, "ground_state": {"method": "r²SCAN", "program": "dft", "energy_above_hull_meV_per_atom": 69, "magnetic_order": "antiferromagnetic"}, "notes_on_the_results": {"notes": ["Where the gap without exact exchange is narrow or closed, as it is here, HSE06's electronic permittivity can be far off.", "The remaining notes are on the crystal's structure and ground state.", "The crystal's relaxation began in space group Cc with 28 atoms in the primitive cell, and ended within 0.03 Å of the higher symmetry of space group C2/c."]}, "run_times": {"this_property": ["HSE06 single point (28 atoms, 25 k-points, spin-polarised): 6.4 min on 16 vCPUs (Intel Xeon).", "HSE06 DFPT permittivity and Born charges with their ground state (28 atoms, 25 k-points, further k-points of its own for the field's response, spin-polarised): 91 min on 32 vCPUs (Intel Xeon).", "Together these used 50 vCPU-hours."]}}